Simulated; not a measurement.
{"material": "amorphous SiO₂/largely crystalline HfO₂ with an oxide layer of 50% B and 50% Ra", "family": "dipole layers between amorphous silica and largely crystalline hafnia", "design": {"dopant": "Ra", "codopant": "B", "share": 50}, "added_cations_1e14_per_cm2": {"B": 3.63, "Ra": 3.63}, "method": "Learned potentials made this structure. NEP89 quenched the two films, and PET-MAD relaxed them, and then, with every mass set to 25 u, melted the middle of the stack at 5000 K, held it at 3200 K for 4.5 ps, cooled it to 1400 K in 9 ps and then to 100 K, and relaxed it. r²SCAN at 500 eV (PAW, Γ point, dipole correction) then relaxed it for up to 12 steps, towards 0.12 eV/Å. Atoms tagged 0 stayed where the potentials put them, and those tagged 2 moved as one body. The undoped stacks' and crystalline oxides' values were calculated beforehand in the DFT code, with the same PAW files. A threshold shift is the vacuum step of a blank, which is the same stack with a layer of HfO₂, less this stack's.", "check_against_measurements": "This method missed its check: for six elements, differences between mean shifts were 0.32 V off, where 0.25 was allowed and predicting no change gives 0.44. That supports a large change's direction, and not its size. The other quantities are unchecked. No measured shift was compared for B. No measured shift was compared for Ra.", "limits": "There is no silicon channel, gate metal or fixed charge, and the layer was put at the interface by hand. The potentials have no explicit long-range electrostatics. PET-MAD's energies favour large dipoles more than r²SCAN's do, so it probably exaggerates differences between layers. The slab's free faces can set its gap. The melt's height is fixed by an assumed volume for each oxide, which the added thickness mostly repeats.", "note": "This is one small glass. Its step scatters from glass to glass by 0.6 to 1.2 V, depending on the layer, so only the mean of many is a prediction. A state's shares are as the DFT code divides it among the atoms, and another division would give other shares.", "zero_of_the_shifts": "The blank only adds HfO₂ to HfO₂, which should shift nothing, yet its vacuum step lies 0.26 ± 0.05 V from that of the stack with no layer, for an unknown cause. So the zero of these shifts is unsure by about that much, and those from the blank were mostly more negative than the measured ones.", "threshold_shift_of_all_cells_V": {"mean": -0.933, "standard_error": 0.08, "cells": 128, "mean_from_the_stack_with_no_layer": -0.669}, "r2SCAN": {"vacuum_step_hafnia_less_silica_eV": -2.28, "slab_gap_eV": 2.721, "highest_filled_state_shares": {"Si": 0.04, "O": 0.92, "Hf": 0.0, "B": 0.01, "Ra": 0.03}, "lowest_empty_state_shares": {"Si": 0.0, "O": 0.35, "Hf": 0.47, "B": 0.0, "Ra": 0.18}, "threshold_shift_V": 0.448, "largest_force_left_eV_per_angstrom": 0.119, "dopants": {"B": {"effective_coordination_number": 2.72, "oxygen_bond_angstrom": 1.337, "share_of_its_oxygens_on_Si": 0.45, "share_of_its_oxygens_on_Hf": 0.45}, "Ra": {"effective_coordination_number": 6.11, "oxygen_bond_angstrom": 2.78, "share_of_its_oxygens_on_Si": 0.28, "share_of_its_oxygens_on_Hf": 0.83}}, "Si_O_Si_bridges": 40, "oxygens_on_one_Si": 16, "O_O_bonds": 0}, "structure_from_the_learned_potentials": {"cell_angstrom": [10.5, 10.5, 30.0], "elements": "Si O O O O Si O Si O O O O O O O O Si O O O O Si Si O Si Si Si Si O O O O O O O O O Si O O O Si Si O O O Si O Si Si Si Si O O Si O O O O O O O Si Si O O Si Si O Si O O Hf O O O Hf O O Hf O Hf Hf Hf O O O Hf Hf Hf O O O O O O O O O O O Hf O Hf Hf O O O Hf Hf O Hf O Hf O O O O O Hf Hf O O O O O Hf O O O O Hf Hf O Hf O O O O O O O Hf Hf B Ra B O O O O O O O Ra Ra O O O Ra B B", "tags": "111110011001101000000000011101110111111111001001100110110110101100000001212111111121211212121212122122221121111111212222212221112212211122221222111111111111111111", "positions_angstrom": [[9.689, 10.467, 11.175], [6.257, 4.149, 11.825], [4.309, 5.483, 15.973], [2.091, 7.578, 11.953], [4.149, 10.43, 10.857], [8.188, 0.898, 7.132], [1.486, 5.811, 5.483], [4.73, 0.232, 12.382], [10.276, 6.528, 12.396], [5.612, 6.841, 7.48], [10.018, 4.666, 8.742], [8.498, 3.74, 10.515], [8.228, 5.362, 13.766], [2.063, 1.444, 8.103], [8.876, 9.156, 10.682], [3.98, 1.221, 6.154], [5.26, 0.381, 6.725], [0.76, 6.857, 7.798], [5.217, 0.581, 8.326], [10.128, 4.132, 6.236], [8.543, 2.496, 7.459], [6.962, 6.324, 8.278], [1.515, 7.2, 6.392], [6.756, 0.891, 6.32], [4.861, 9.972, 9.434], [1.301, 6.251, 11.706], [9.616, 2.565, 10.533], [8.741, 4.094, 14.563], [9.312, 0.175, 6.158], [5.224, 1.779, 12.342], [7.912, 6.217, 11.401], [5.3, 10.338, 15.807], [3.102, 7.544, 6.606], [9.975, 0.311, 12.779], [5.893, 9.775, 12.961], [3.584, 0.139, 13.602], [6.285, 9.413, 10.022], [10.23, 1.918, 13.249], [0.72, 10.446, 10.506], [0.046, 2.045, 9.293], [6.517, 5.383, 9.53], [5.052, 3.127, 11.488], [1.259, 4.335, 6.196], [4.125, 8.691, 8.741], [1.32, 5.734, 10.161], [7.865, 5.227, 7.413], [2.407, 1.551, 6.473], [8.168, 7.872, 13.518], [8.695, 6.553, 12.759], [0.943, 5.465, 8.619], [9.067, 4.085, 7.491], [7.761, 9.156, 9.446], [7.53, 3.717, 15.613], [0.387, 9.993, 8.022], [3.504, 4.122, 15.536], [0.687, 1.926, 14.545], [1.448, 0.438, 5.777], [8.73, 1.22, 10.81], [4.043, 8.25, 18.129], [7.754, 7.709, 8.711], [0.13, 2.67, 11.841], [8.077, 10.421, 8.477], [7.329, 4.837, 10.817], [3.872, 10.008, 15.106], [0.643, 8.482, 5.84], [5.111, 9.277, 6.401], [0.287, 9.986, 6.399], [4.492, 8.036, 7.284], [2.027, 2.975, 5.739], [0.948, 0.635, 9.023], [1.867, 4.512, 7.699], [1.825, 5.02, 12.656], [8.605, 9.646, 22.978], [5.847, 2.459, 19.981], [4.725, 9.639, 24.465], [3.443, 2.604, 20.877], [0.481, 2.844, 16.413], [4.454, 0.634, 18.363], [8.898, 2.748, 13.689], [5.013, 2.484, 17.828], [2.56, 10.242, 16.062], [2.676, 7.69, 19.858], [0.771, 0.884, 24.076], [5.798, 9.373, 17.779], [7.49, 0.897, 22.695], [8.494, 6.551, 20.796], [9.933, 9.998, 16.934], [6.022, 0.892, 24.089], [6.765, 7.859, 20.616], [3.362, 6.13, 22.984], [1.13, 1.6, 17.912], [1.916, 9.632, 24.503], [6.049, 5.994, 20.171], [4.725, 6.134, 24.466], [3.358, 9.567, 20.793], [1.917, 6.129, 24.503], [4.266, 4.143, 18.557], [7.17, 6.146, 24.517], [1.92, 2.631, 24.502], [1.01, 6.781, 20.516], [4.775, 4.39, 22.501], [0.773, 7.883, 24.08], [4.771, 0.887, 22.504], [0.772, 4.382, 24.079], [3.425, 7.166, 16.473], [2.228, 6.433, 18.161], [4.728, 2.642, 24.458], [6.97, 2.672, 17.596], [0.58, 5.906, 17.085], [9.904, 7.771, 20.057], [3.594, 3.815, 11.618], [4.529, 0.735, 20.424], [3.507, 3.982, 13.938], [1.252, 10.207, 17.57], [10.018, 0.896, 22.492], [3.462, 5.984, 20.804], [10.022, 7.891, 22.496], [4.775, 7.882, 22.507], [9.975, 9.646, 24.45], [6.022, 4.392, 24.091], [8.608, 6.146, 22.984], [1.118, 9.036, 19.174], [7.493, 7.894, 22.699], [7.171, 2.643, 24.511], [7.168, 9.643, 24.508], [8.592, 9.267, 20.781], [4.91, 4.396, 20.408], [5.986, 9.837, 20.061], [2.244, 0.882, 22.688], [9.976, 6.14, 24.457], [7.057, 8.048, 18.703], [8.606, 2.646, 22.98], [3.361, 9.633, 22.986], [0.0, 4.158, 17.946], [6.819, 8.967, 14.526], [1.53, 7.182, 15.811], [10.02, 4.394, 22.495], [2.248, 7.881, 22.694], [7.492, 4.399, 22.7], [2.244, 4.382, 22.689], [9.788, 6.953, 18.152], [9.978, 2.642, 24.452], [6.024, 7.889, 24.093], [3.36, 2.634, 22.981], [8.617, 10.168, 16.534], [7.188, 5.846, 17.506], [5.033, 3.19, 8.69], [10.017, 4.567, 15.451], [9.052, 2.169, 16.639], [7.62, 10.352, 17.471], [4.22, 2.784, 16.07], [4.898, 3.575, 7.542], [6.27, 7.987, 16.214], [2.018, 4.222, 16.214], [1.09, 8.838, 13.761], [1.229, 4.068, 20.173], [3.851, 8.386, 14.916], [5.2, 2.742, 9.906], [8.299, 10.04, 15.222], [8.403, 1.133, 19.508], [7.868, 2.798, 16.583], [2.952, 4.286, 12.734]]}, "structure_after_r2SCAN": {"cell_angstrom": [10.5, 10.5, 30.0], "elements": "Si O O O O Si O Si O O O O O O O O Si O O O O Si Si O Si Si Si Si O O O O O O O O O Si O O O Si Si O O O Si O Si Si Si Si O O Si O O O O O O O Si Si O O Si Si O Si O O Hf O O O Hf O O Hf O Hf Hf Hf O O O Hf Hf Hf O O O O O O O O O O O Hf O Hf Hf O O O Hf Hf O Hf O Hf O O O O O Hf Hf O O O O O Hf O O O O Hf Hf O Hf O O O O O O O Hf Hf B Ra B O O O O O O O Ra Ra O O O Ra B B", "tags": "111110011001101000000000011101110111111111001001100110110110101100000001212111111121211212121212122122221121111111212222212221112212211122221222111111111111111111", "positions_angstrom": [[9.731, 10.414, 11.158], [6.346, 4.142, 11.837], [4.601, 5.272, 15.856], [2.293, 7.55, 11.868], [4.189, 10.436, 10.864], [8.188, 0.898, 7.132], [1.486, 5.811, 5.483], [4.858, 0.209, 12.359], [10.456, 6.546, 12.355], [5.612, 6.841, 7.48], [10.018, 4.666, 8.742], [8.561, 3.7, 10.52], [8.52, 5.276, 13.747], [2.063, 1.444, 8.103], [8.894, 9.128, 10.654], [3.98, 1.221, 6.154], [5.26, 0.381, 6.725], [0.76, 6.857, 7.798], [5.217, 0.581, 8.326], [10.128, 4.132, 6.236], [8.543, 2.496, 7.459], [6.962, 6.324, 8.278], [1.515, 7.2, 6.392], [6.756, 0.891, 6.32], [4.861, 9.972, 9.434], [1.468, 6.24, 11.667], [9.664, 2.517, 10.539], [9.037, 3.975, 14.496], [9.312, 0.175, 6.158], [5.285, 1.776, 12.318], [8.058, 6.165, 11.398], [5.545, 10.215, 15.745], [3.102, 7.544, 6.606], [10.095, 0.208, 12.745], [6.082, 9.794, 12.883], [3.752, 0.034, 13.596], [6.289, 9.406, 10.008], [10.436, 1.796, 13.175], [0.755, 10.424, 10.483], [0.017, 2.013, 9.247], [6.57, 5.389, 9.555], [5.155, 3.118, 11.454], [1.259, 4.335, 6.196], [4.125, 8.691, 8.741], [1.387, 5.69, 10.141], [7.865, 5.227, 7.413], [2.407, 1.551, 6.473], [8.361, 7.81, 13.469], [8.888, 6.493, 12.727], [0.943, 5.465, 8.619], [9.067, 4.085, 7.491], [7.765, 9.154, 9.439], [7.852, 3.547, 15.553], [0.387, 9.993, 8.022], [3.797, 3.908, 15.418], [0.947, 1.78, 14.423], [1.448, 0.438, 5.777], [8.775, 1.184, 10.855], [4.398, 7.928, 18.017], [7.754, 7.709, 8.711], [0.28, 2.576, 11.765], [8.077, 10.421, 8.477], [7.411, 4.819, 10.816], [4.126, 9.838, 15.047], [0.643, 8.482, 5.84], [5.111, 9.277, 6.401], [0.287, 9.986, 6.399], [4.492, 8.036, 7.284], [2.027, 2.975, 5.739], [0.948, 0.635, 9.023], [1.867, 4.512, 7.699], [1.974, 5.008, 12.637], [9.092, 9.217, 22.846], [6.26, 2.091, 19.86], [5.212, 9.21, 24.332], [3.883, 2.182, 20.775], [0.777, 2.586, 16.36], [4.767, 0.305, 18.264], [9.118, 2.635, 13.614], [5.334, 2.123, 17.627], [2.81, 10.001, 16.016], [3.072, 7.293, 19.717], [1.258, 0.456, 23.943], [6.161, 9.071, 17.711], [7.977, 0.468, 22.563], [8.926, 6.167, 20.666], [10.221, 9.754, 16.793], [6.509, 0.463, 23.956], [7.204, 7.438, 20.485], [3.849, 5.701, 22.852], [1.413, 1.309, 17.856], [2.403, 9.203, 24.37], [6.5, 5.56, 20.029], [5.212, 5.705, 24.334], [3.802, 9.151, 20.687], [2.404, 5.7, 24.37], [4.607, 3.731, 18.454], [7.657, 5.717, 24.384], [2.407, 2.202, 24.37], [1.415, 6.402, 20.369], [5.262, 3.961, 22.368], [1.26, 7.454, 23.947], [5.258, 0.458, 22.371], [1.259, 3.953, 23.946], [3.695, 6.952, 16.33], [2.572, 6.126, 18.009], [5.215, 2.213, 24.325], [7.277, 2.396, 17.463], [0.879, 5.645, 16.946], [10.318, 7.405, 19.906], [3.703, 3.832, 11.504], [4.932, 0.352, 20.295], [3.687, 3.869, 13.82], [1.514, 9.916, 17.509], [10.505, 0.468, 22.359], [3.909, 5.6, 20.669], [10.509, 7.462, 22.363], [5.262, 7.453, 22.374], [10.462, 9.217, 24.317], [6.508, 3.963, 23.958], [9.095, 5.717, 22.852], [1.496, 8.714, 19.088], [7.98, 7.465, 22.566], [7.658, 2.214, 24.378], [7.654, 9.214, 24.375], [9.02, 8.875, 20.664], [5.365, 3.974, 20.269], [6.416, 9.515, 19.942], [2.731, 0.453, 22.555], [10.463, 5.711, 24.325], [7.374, 7.684, 18.589], [9.093, 2.218, 22.847], [3.848, 9.204, 22.853], [0.334, 3.906, 17.841], [7.027, 8.945, 14.435], [1.814, 6.967, 15.696], [10.506, 3.965, 22.362], [2.735, 7.452, 22.562], [7.979, 3.97, 22.568], [2.731, 3.953, 22.557], [10.113, 6.709, 18.002], [10.465, 2.213, 24.319], [6.51, 7.46, 23.961], [3.847, 2.205, 22.848], [8.895, 9.998, 16.435], [7.354, 5.57, 17.269], [5.12, 3.202, 8.68], [10.335, 4.382, 15.37], [9.356, 1.917, 16.494], [7.934, 10.101, 17.419], [4.57, 2.572, 15.891], [4.955, 3.582, 7.535], [6.598, 7.86, 16.081], [2.334, 3.94, 16.132], [1.262, 8.791, 13.746], [1.765, 3.737, 19.987], [4.171, 8.227, 14.819], [5.367, 2.736, 9.877], [8.521, 10.001, 15.132], [8.704, 0.829, 19.485], [8.177, 2.554, 16.459], [3.09, 4.257, 12.656]]}, "run_times": ["melt and quench of 2 cells with the learned potential PET-MAD, 64 runs (162 atoms): 3,363 to 5,382 s each on 4 vCPUs (AMD EPYC).", "r²SCAN relaxation, 128 runs (162 atoms): 277 to 1,927 s each on 16 vCPUs (AMD EPYC, Intel Xeon).", "HSE06 single point, 4 runs (162 atoms): 402 to 919 s each on 16 vCPUs (AMD EPYC, Intel Xeon)."]}